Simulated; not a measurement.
{"formula": "Ta3V2W3", "space_group": "Immm", "property": "magnetic moments under pressure", "method": {"name": "r²SCAN, from cells of slightly less and more volume with the shape and atoms relaxed, at 0 K", "program": "dft", "known_error": "In our tests of r²SCAN on three strongly magnetic metals, the net moment's fall with pressure was within 12% of the measured one in two of them, but three times too small in YFe₂, and in 29 crystals whose d ln m/d ln V was 1 or more, another meta-GGA found no magnetic order in half, and typically differed by a factor of two in the rest."}, "notes": ["The values leave out spin–orbit coupling."], "caution": "The crystal's structure or ground state is in some doubt; see the notes after the results.", "structure": {"cell": {"a": 3.196, "b": 4.544, "c": 17.685}, "sites": [["Ta", "2a", 0, 0, 0], ["Ta", "4j", 0.5, 0, 0.3715], ["V", "4i", 0, 0, 0.2462], ["W", "2c", 0.5, 0.5, 0], ["W", "4j", 0.5, 0, 0.1319]], "relaxed_in": "r²SCAN", "starting_structure": "a calculated one from the Alexandria database"}, "values": {"log_moment_slope_with_log_volume": null, "hydrostatic_bulk_modulus_GPa": 219}, "ground_state": {"method": "r²SCAN", "program": "dft", "energy_above_hull_meV_per_atom": 83, "magnetic_order": "antiferromagnetic", "kind_of_order_is_decided_in_this_method": false}, "notes_on_the_results": {"notes": ["With 2% less and more volume (steps of 0.02 in ln V), and the shape and atoms relaxed, in the same magnetic order, the pressure changes by +4.51 and −4.26 GPa, which is a bulk modulus of 219 GPa. Each 1% of volume changes a by 0.33%, b by 0.27% and c by 0.40%.", "The moments are lost when squeezed, so no slope is given. From the squeezed cell to the stretched one, the integral of the spin density's size is 0.000, 0.146 and 0.200 μB per atom.", "The remaining notes are on the crystal's structure and ground state.", "The magnetic order is undecided, since the lowest states are too close to rank with confidence. Only some starts reach its moments, and DFT often gives such a metal moments that the real one lacks, so this one's may not be real."]}, "run_times": {"this_property": ["r²SCAN relaxation in a fixed cell, 11 runs (16 atoms, 360 k-points, spin-polarised): from 64 s (3 steps) to 7.0 min (4 steps) on 16 vCPUs, summing to 33 min."]}}